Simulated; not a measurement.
{"formula": "RuSi", "space_group": "P2_1/c", "property": "optical response and colour of a metal", "method": {"name": "r²SCAN", "program": "dft", "known_error": "In our tests on 21 metals, its reflectance near 633 nm missed the measured one by 4 percentage points in the median, but by 19 to 28 in copper, TiN and AuAl₂, and in an earlier test by 38 in VN."}, "notes": ["The spectrum is that of independent particles, without local fields or spin–orbit coupling. The free electrons' damping isn't calculated, but taken as 0.1 eV. The transitions between bands are smeared by 0.1 eV, and their lifetimes, which would smooth peaks and dips, are left out.", "A reflectance is a flat surface's at normal incidence, and the colour is that of its mirror reflection in daylight. They and ε are means over polarisations. The film is free-standing and has that mean ε, and the sunlight is AM1.5G. The sphere is far smaller than the wavelength, and a value for a range is a mean over photon energy. The dip is the lowest clear local minimum from 390 to 750 nm, and its place is only rough.", "The lowest plasmon is taken as the first energy at which ε₁ rises through zero with an ε₂ under 2, or under 5 if that zero is sharp. The strongest peak of energy loss can lie far higher. Over 8 eV ε₁ often grazes zero, so the plasmon can be many eV wide, and another zero could have counted. Its energy hasn't been tested against measurement."], "values": {"unscreened_plasma_energy_of_free_electrons_eV": 3.24, "least_unscreened_plasma_energy_over_polarisations_eV": 2.28, "polarisation_of_plasmon_and_onset": "in the direction in which the crystal conducts best", "lowest_plasmon_eV": 22.77, "interband_onset_eV": null, "reflectance_percent": {"450 nm": 50, "550 nm": 46, "633 nm": 43, "650 nm": 42}, "permittivity_at_633_nm": {"ε1": 14, "ε2": 13}, "dip_in_reflectance": {"wavelength_nm": 690, "reflectance_percent": 42}, "interband_ε2": {"0.5 eV": 29, "0.75 eV": 24, "1 eV": 20, "1.25 eV": 18, "1.5 eV": 14, "2 eV": 14, "3 eV": 22, "5 eV": 10}, "colour_CIELAB": {"L*": 74, "a*": -1, "b*": -4, "C*": 4}, "sunlight_absorbed_by_an_opaque_piece_percent": 52, "daylight_through_a_10_nm_film_percent": 25, "width_of_hyperbolic_range_eV": 0.0, "absorption_of_a_small_sphere_in_water_um2_per_um3": {"400 to 700 nm": 8.1, "700 to 1350 nm": 5.2}, "mean_interband_ε2_from_800_to_2500_nm": 20}, "structure": {"cell": {"a": 4.588, "b": 4.633, "c": 5.408, "beta": 116.04}, "sites": [["Ru", "4e", 0.1914, 0.1475, 0.3887], ["Si", "4e", 0.3008, 0.6517, 0.5637]], "relaxed_in": "r²SCAN", "starting_structure": "a calculated one from the Alexandria database"}, "ground_state": {"method": "r²SCAN", "program": "dft", "energy_above_hull_meV_per_atom": 77, "magnetic_order": "none"}, "notes_on_the_results": {"notes": ["The DFT code found the electrons' ground state again for the spectrum, with its own PAW datasets, at the structure that an earlier build had relaxed. The spectrum's ε₁ includes, at each photon energy, the part from the empty bands above those that are summed, and from the atoms' cores where their datasets allow that.", "The free electrons' plasma energy is 3.24 eV (3.9 along b, 3.3 at 10° from c and 2.3 nearly perpendicular to the bc plane). The plasmon is given for light polarised in the direction in which the crystal conducts best. That polarisation's ε₁ first rises through zero at 0.82 eV, but with an ε₂ of 24 that is too damped to count as a plasmon. The lowest zero that is sharp, or has little loss, is the plasmon at 22.77 eV.", "Up to 8 eV, the mean ε₂ of the transitions between bands has local peaks of 23 at 2.8 eV and 13 at 6.9 eV. For light polarised in the direction in which the crystal conducts best, the ε₂ of the transitions between bands is already over 1 at 0.3 eV, the lowest energy that is looked at, so no onset is given. A clear window, in which it stays under 1 just above the plasmon, is looked for only where the plasmon lies under 5 eV.", "At 633 nm, depending on the polarisation, the reflectance runs from 41 to 46%, a contrast of 4 points by the unrounded values.", "The absorption of a small sphere of it in water has no strong, clear peak between 0.5 and 5 eV, but rises to 35 μm² per μm³ by 5 eV. The sphere's plasmon needs ε₁ near −3.5 and a small ε₂.", "From 3.36 eV to 4.21 eV, ε₁ is negative for one polarisation and positive for another, and that is the widest of several such stretches. But to count as hyperbolic it has to be larger in size than ε₂ in both, and no such range is 0.05 eV wide. Within that stretch it comes nearest at 3.97 eV, where ε is −2.4 + 12i along b and 2.2 + 11i at 3° from c.", "The remaining notes are on the crystal's structure and ground state.", "The crystal lies 77 meV per atom above another structure of this formula, one from the Materials Project in space group P2_13."]}, "run_times": {"this_property": ["r²SCAN single point with independent-particle optics (8 atoms, 576 k-points, 55 empty bands, k·p interpolation between 288 of the k-points): 50 s on 16 vCPUs (Intel Xeon)."]}}